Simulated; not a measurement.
{"formula": "Rb3HgMn2Cl9", "space_group": "P-3m1", "property": "orbital make-up of the electronic states", "method": {"name": "r²SCAN+U+rVV10 (U = 1.7 eV on Mn), with Löwdin's projections of the states", "program": "our DFT code", "known_error": "In our tests on eleven compounds of Cr to Ni, VASP's U, which acts on other orbitals than our DFT code's, gave the d states 1 to 9 points more of the valence edge, in one made the lowest empty state another band's, and moved the d states' centre up by up to 0.4 eV and the anion's p down by up to 0.6 in the five where those were compared, while another choice of orbitals often changes a share by 10 to 60% of itself."}, "notes": ["Our DFT code projects the states on free atoms' orbitals, made orthogonal by Löwdin's method, and our own script averages over energy, so counts and shares are approximate.", "A shell's centre is the mean energy of the middle 80% of its filled states, over all its element's atoms, and its marks are the means around their 10% and 90% points. Its count includes its share of the bonds, so a formally empty shell has one too.", "Energies are from the valence-band top, and states are counted down to −12 eV, or −17 for Rb 4p, Hg 5d and Cl 3p. A shell may have gaps between its marks, so its centre is a mean and needn't be a level. Weight in a distant band can pull a mark far out, and the centre too.", "The U lowers the filled states of the shell that it acts on and raises the empty ones, so these figures depend on its size.", "The shares of the highest filled and the lowest empty state are means over any states that are degenerate with them. Those within 0.3 eV can differ, since a flatter band nearby can outweigh that state.", "These states are calculated without spin–orbit coupling, which would split Hg 5d and Rb 4p.", "The remaining notes are on the crystal's structure and ground state.", "In our tests on five chlorides and bromides, the gap in r²SCAN with a U was up to 1.5 eV too narrow.", "r²SCAN+U+rVV10 can choose the wrong magnetic order, or give one to a crystal that really has none."], "caution": "Some of these results are doubtful; see the notes after them.", "structure": {"cell": {"a": 7.213, "c": 8.847}, "sites": [["Rb", "1a", 0, 0, 0], ["Rb", "2d", "1/3", "2/3", 0.3351], ["Hg", "1b", 0, 0, 0.5], ["Mn", "2d", "1/3", "2/3", 0.8402], ["Cl", "3e", 0.5, 0, 0], ["Cl", "6i", 0.1711, 0.8289, 0.6738]], "relaxed_in": "r²SCAN+U+rVV10 (U = 1.7 eV on Mn)", "starting_structure": "a calculated one from the Alexandria database"}, "values": {"filled_shells": {"Rb 4p": {"electrons_per_atom": 6.0, "centre_eV": -9.34, "lower_mark_eV": -9.4, "upper_mark_eV": -9.3}, "Hg 5d": {"electrons_per_atom": 10.0, "centre_eV": -5.71, "lower_mark_eV": -6.2, "upper_mark_eV": -3.6}, "Mn 3d": {"electrons_per_atom": 5.2, "centre_eV": -2.77, "lower_mark_eV": -4.1, "upper_mark_eV": -0.7}, "Cl 3p": {"electrons_per_atom": 5.7, "centre_eV": -2.04, "lower_mark_eV": -4.1, "upper_mark_eV": -0.9}}, "shares_within_0.3_eV_of_the_valence_band_top_percent": {"Cl 3p": 63, "Mn 3d": 29, "Hg 5d": 5, "the rest": 3}, "shares_within_0.3_eV_of_the_conduction_band_bottom_percent": {"Cl 3p": 17, "Mn 3d": 1, "the rest": 82}, "shares_of_the_highest_filled_state_percent": {"Cl 3p": 67, "Mn 3d": 26, "Hg 5d": 6, "the rest": 2}, "shares_of_the_lowest_empty_state_percent": {"Cl 3p": 12, "the rest": 88}}, "ground_state": {"method": "r²SCAN+U+rVV10", "program": "our DFT code", "energy_above_hull_meV_per_atom": 16, "magnetic_order": "antiferromagnetic"}, "notes_on_the_results": {"notes": ["The highest energy at which Rb 4p holds most of the states is −9.29 eV, and the next band begins 3.05 eV above that.", "The rest of the states lies in shells that aren't named, such as most elements' outer s, or in no orbital, as between the atoms. At the conduction-band bottom it is so large that the named shells are a poor description. Most metals' empty p shells aren't projected on, so their neighbours' counts and shares take in part of that weight."]}, "run_times": {"this_property": ["Our DFT code, r²SCAN+U+rVV10 single point with density of states (15 atoms, 48 k-points, 567-point k-mesh for the density of states, spin-polarised): 2.2 min on 16 vCPUs (Intel Xeon)."]}}